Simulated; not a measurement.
{"formula": "CsZnSbSe3", "space_group": "P2_1/m", "property": "relaxed structure and formation energy", "method": {"name": "r²SCAN+rVV10", "program": "dft"}, "notes": ["A learned potential took the relaxation's first steps, and DFT finished it. No distortion of lower symmetry was looked for, except any that an order of spins or orbitals brings, so the crystal may be unstable against one.", "The values with spin–orbit coupling rest on a further run, with no atom moved. All the others leave it out.", "The hull is built from a list of measured and predicted phases of these elements, in the same method. Most of those were relaxed by a learned potential and then loosely by DFT, which in a few left the potential's cell as it was.", "A label such as Se1 counts that element's sites, in the structure's order.", "The formation energy is relative to bcc Cs, hcp Zn, rhombohedral Sb and trigonal Se.", "Our list of phases has no other structure of this formula, so none was compared.", "The gap in r²SCAN+rVV10 is typically 20 to 30% too narrow, by our tests."], "values": {"formation_energy_eV_per_atom": -0.812, "energy_above_hull_meV_per_atom": 29, "cohesive_energy_eV_per_atom": 3.04, "band_gap_eV": 1.61, "gap_is_direct": false, "least_direct_gap_eV": 1.82, "density_g_per_cm3": 4.83, "volume_Å3_per_atom": 31.93, "magnetic_order": "none", "formation_energy_with_spin_orbit_eV_per_atom": -0.807, "band_gap_with_spin_orbit_eV": 1.52, "least_direct_gap_with_spin_orbit_eV": 1.71, "dimensions_of_bonding": 3, "is_polar": false, "nearest_neighbours_Å": {"Zn–Se": 2.46, "Sb–Se": 2.62, "Cs–Se": 3.61}, "neighbours": {"Cs": "7 Se (2 at 3.61, 3 at 3.63 and 2 at 3.69 Å)", "Zn": "4 Se (1 at 2.46, 2 at 2.50 and 1 at 2.52 Å) [ZnSe₄ tetrahedron, angles 104 to 114°]", "Sb": "6 Se at 2.62 to 3.26 Å", "Se1": "1 Zn at 2.46 Å, 2 Sb at 2.85 Å and 3 Cs (1 at 3.63 and 2 at 3.69 Å)", "Se2": "3 Sb (1 at 2.62 and 2 at 2.94 Å) and 2 Cs at 3.61 Å", "Se3": "3 Zn (2 at 2.50 and 1 at 2.52 Å), 1 Sb at 3.26 Å and 2 Cs at 3.63 Å"}, "shortest_distances_of_other_pairs_Å": {"Zn–Zn": 3.1, "Zn–Sb": 3.6, "Sb–Sb": 3.95}, "lowest_mixture_of_other_formulas": [{"formula": "CsSbSe2", "space_group": "P2_1/c", "share_of_atoms": 0.667, "formation_energy_eV_per_atom": -0.848, "structure_is_from": "the Materials Project"}, {"formula": "ZnSe", "space_group": "F-43m", "share_of_atoms": 0.333, "formation_energy_eV_per_atom": -0.828, "structure_is_from": "the Materials Project"}], "energy_above_that_mixture_meV_per_atom": 29}, "structure": {"cell": {"a": 9.739, "b": 4.131, "c": 10.086, "beta": 109.22}, "sites": [["Cs", "2e", 0.1977, 0.25, 0.2422], ["Zn", "2e", 0.0854, 0.25, 0.6114], ["Sb", "2e", 0.6624, 0.25, 0.1283], ["Se", "2e", 0.1342, 0.25, 0.8667], ["Se", "2e", 0.5457, 0.25, 0.8539], ["Se", "2e", 0.8191, 0.25, 0.4682]], "relaxed_in": "r²SCAN+rVV10", "before_relaxation": {"source": "a calculated one from the Alexandria database", "space_group": "P2_1/m", "cell": {"a": 9.962, "b": 4.202, "c": 10.307, "beta": 108.98}, "sites": [["Cs", "2e", 0.1923, 0.25, 0.2362], ["Zn", "2e", 0.0866, 0.25, 0.608], ["Sb", "2e", 0.6581, 0.25, 0.1325], ["Se", "2e", 0.1424, 0.25, 0.8618], ["Se", "2e", 0.5511, 0.25, 0.8613], ["Se", "2e", 0.8214, 0.25, 0.4731]]}}, "notes_on_the_results": {"notes": ["Through its 4 Se, Zn shares edges with 2 Zn and 2 Sb, and corners with 2 Zn (Zn–Se–Zn 111°) and 1 Sb. Through its 6 Se, Sb shares edges with 2 Zn and 4 Sb, and a corner with 1 Zn. That count leaves out Cs.", "No moments survive from a start with parallel spins.", "The band gap is indirect, from a point near k = (0, 0.17, 0.5) to the zone-boundary point k = (0.5, 0, −0.5). The least direct gap lies at the zone-boundary point k = (0.5, 0, 0). Here k is in the reciprocal axes of the conventional cell."], "on_the_method": {"known_error": "On compounds with a large volume per atom in our tests, it missed measured formation enthalpies by 0.06 eV per atom and volumes by 1.7% on average. Its competing phases and elements may have used any of our builds. Put on one zero, their energies agreed within 0.13 meV per atom in nine of ten, but about one magnetic run in fifty ended in another state."}}, "run_times": {"relaxation_and_ground_state": ["The learned potential PET-MAD, first guess at the structure, which DFT may not use (12 atoms): 15 s on 4 vCPUs (AMD EPYC).", "r²SCAN+rVV10 single point, 2 runs (12 atoms): 13 s (16 k-points) and 26 s (24 k-points, spin-polarised) on 4 vCPUs (Intel Xeon).", "r²SCAN+rVV10 single point (12 atoms, 100 k-points): 5 s on 16 vCPUs (AMD EPYC).", "r²SCAN+rVV10 relaxation (12 atoms, 24 k-points, 8 steps): 8 s on 16 vCPUs (AMD EPYC).", "r²SCAN+rVV10 single point with band energies, 2 runs (12 atoms, 24 k-points): 11 s (bands at 43 k-points) and 13 s (bands at 70 k-points) on 16 vCPUs (Intel Xeon).", "r²SCAN+rVV10+SOC single point with band energies (12 atoms, 16 k-points, bands at 13 k-points): 20 s on 16 vCPUs (Intel Xeon).", "Together these used 19 vCPU-minutes."]}}